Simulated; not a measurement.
{"formula": "La3Co2Cu4", "space_group": "C2/m", "property": "plasma frequency and Fermi velocity", "method": {"name": "r²SCAN", "program": "The DFT code and BoltzTraP2 26.3.1", "known_error": "In our tests on 28 metals, its plasma frequencies missed the measured ones by 13% in the median and were mostly too high, most of all in the magnets Fe and FeSn, at 1.7 and 2.6 times the measured."}, "notes": ["The sums over the Fermi surface are at 300 K, without spin–orbit coupling. The plasma frequency is Drude's, unscreened. All electrons are taken to have one mean free path λ, which isn't calculated. Correlations that make electrons heavier are left out.", "These are the figures of the magnetic order that is given, and can change much with that order.", "The remaining notes are on the crystal's structure and ground state.", "r²SCAN puts the magnetic metals Cr, Fe and Co too low in energy beside many of their compounds, so one that has been made can seem unstable, most of all where that element is among its competing phases.", "r²SCAN can give a metal moments that are too large, or that the real one lacks, and can choose the wrong order."], "caution": "Some of these results are doubtful; see the notes after them.", "values": {"plasma_frequency_eV": 2.16, "rms_fermi_velocity_1e5_m_per_s": 2.25, "resistivity_times_mean_free_path_1e-16_ohm_m2": 26.4, "lowest_plasma_frequency_eV": 1.7, "highest_plasma_frequency_eV": 2.55, "resistivity_times_mean_free_path_along_best_axis_1e-16_ohm_m2": 19.4, "resistivity_times_mean_free_path_along_worst_axis_1e-16_ohm_m2": 41.0}, "structure": {"cell": {"a": 10.716, "b": 4.317, "c": 8.155, "beta": 102.27}, "sites": [["La", "2a", 0, 0, 0], ["La", "4i", 0.3359, 0, 0.3403], ["Co", "4i", 0.3906, 0, 0.7228], ["Cu", "4i", 0.0576, 0, 0.3855], ["Cu", "4i", 0.279, 0, 0.9471]], "relaxed_in": "r²SCAN", "starting_structure": "a calculated one from the Alexandria database"}, "ground_state": {"method": "r²SCAN", "program": "dft", "energy_above_hull_meV_per_atom": 123, "magnetic_order": "antiferromagnetic"}, "notes_on_the_results": {"notes": ["The plasma frequency is 2.55 eV along b, 2.16 at 17° from c and 1.70 at 17° from the normal to the bc plane, with a root mean square of 2.16. On their own k-mesh, these sums have 0.73 states per eV and atom at the Fermi level.", "The resistivity times λ is 19.4 × 10⁻¹⁶ Ω m² along b, 26.6 at 21° from c and 41.0 at 9° from [101], with a harmonic mean of 26.4.", "A check of the slopes at some points suggests that the interpolation makes the plasma frequency about 4% too low."]}, "run_times": {"this_property": ["r²SCAN single point with band energies, 64 runs (18 atoms, 288 k-points, spin-polarised): from 59 s (bands at 64 k-points) to 6.0 min (bands at 278 k-points) on 16 vCPUs, summing to 2.2 h.", "BoltzTraP2, band interpolation and Boltzmann transport, 5 runs (18 atoms): from 5 s (20 bands, 64 irreducible k-points) to 55 s (22 bands, 3,127 irreducible k-points) on 4 vCPUs (AMD EPYC), summing to 84 s.", "BoltzTraP2, band interpolation and Boltzmann transport (18 atoms, 24 bands, 9,440 irreducible k-points): 4.5 min on 32 vCPUs (AMD EPYC).", "Together these used 37 vCPU-hours."]}}